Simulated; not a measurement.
{"title": "A matched pair for the selective deposition of HfO₂: HfCp(NMe₂)₃, with no inhibitor, on Pt(111) and on SiO₂", "precursor": "HfCp(NMe₂)₃ [(cyclopentadienyl)tris(dimethylamido)hafnium]", "series": ["Selective deposition: HfCp(NMe₂)₃ [(cyclopentadienyl)tris(dimethylamido)hafnium], with no inhibitor, on two surfaces. The first is each member in turn, and the second is amorphous SiO₂ with 4.1 OH per nm²", "Selective deposition: each precursor, with no inhibitor, on two surfaces. The first is bare Pt(111), and the second is amorphous SiO₂ with 4.1 OH per nm²"], "method": "Plane-wave PAW DFT, on periodic slabs. Learned potentials quenched any glass and proposed the poses and paths, and r²SCAN+rVV10 refined the lowest, so it gives the structures, bond lengths and charges. The other functionals' energies are single points on those structures, with hybrids only where the slab has a gap. A lower pose or path may exist, and only a few sorts of first reaction were searched.", "known_errors": "Such calculations failed our test of whether they predict a measured selectivity. A kinetic rule, which we fixed beforehand, turned their energies into a call of growth on one surface, on the other, or with no selectivity. It was right for 22 of 50 published cases (44%), where always saying “no selectivity” is right for 25. Of the 25 selective cases it got 6 and had 3 backwards, and it called 9 of the other 25 selective. Where all the functionals agreed it was right for 19 of 38. On 24 further cases it got 11, as does that same guess. This tests the slabs, the energies and that rule together, and says nothing of any one energy's accuracy. The simpler comparisons of rates that are given here weren't tested themselves, and neither they nor the methods' agreement should be read as a forecast of whether or where a film grows. Each surface is one small, ideal patch, which is taken to stay as it is. A rate is that of the most reactive site that was found, however scarce, so a face with few such sites can seem as reactive as one with many. Steps, grain boundaries, dirt, later reactions, the precursor's decomposition in the gas and the growth of nuclei are left out, so a ratio of first steps' rates isn't a film's selectivity. This method's transition states missed our check against measurements: r²SCAN+rVV10 put 18 of 19, mostly of small molecules on silicon and metals, lower against the gas than experiments do, and was off by 0.38 eV on average (76% of their mean size, or 3.7 decades in a rate at 250 °C), and rev-vdW-DF2 by 0.30 eV (59%). A second check judged r²SCAN+rVV10's mean errors by pass marks that we fixed beforehand. Its measurements are mostly of small molecules, and its desorptions mostly of weakly bound ones, near 200 K. The 55 free-energy barriers to desorption from metals were 22% off, mostly too high, which passes, but is no better than guessing one value for all (rev-vdW-DF2 was 30% off, mostly too low, and misses). Without Au and Ag r²SCAN+rVV10's error is 32%, which would miss. The 31 on bare oxides and graphite were 18% off, which passes (rev-vdW-DF2 was 29% off, and misses). The 20 prefactors of desorption were 1.5 decades off, mostly too high, which only just passes, but is no better than guessing one value for all. The 16 free-energy barriers to a first reaction on metals were 26% off, mostly too low, which misses (rev-vdW-DF2 was 26% off, mostly too low, and misses). The 14 free-energy barriers to a layer's decomposition on metals were 51% off, mostly too high, which misses, and is no better than guessing one value for all (rev-vdW-DF2 was 50% off, and misses). The worst was four times too high, in a perfect layer that left its fragments no free site, and 3 more layers gave no value. The 10 chances that a precursor reacts at a collision were 4.2 decades off, too high in 8, which misses, and is no better than guessing one value for all (rev-vdW-DF2 was 4.0 decades off, too high in 8, and misses). About half of those references are our estimates from the dose that saturates a face, whereas the calculation is for its best site. The 12 chances that H₂ or CH₄ reacts at a collision with a metal were 1.6 decades off, too high in 12, which passes (rev-vdW-DF2 was 1.0 decades off, too high in 10, and passes). The 43 full layers' densities were 27% off, which misses. On metals the outcome was right for 42 of 43 molecules that react on heating, and 18 of 27 that leave whole, which misses. Another 5 of its slowest cases hadn't ended. No rate was checked for a precursor of Mo, Ru or Hf, on a native oxide, or for any precursor on a layer. The SiO₂ slab isn't in its lowest form. The values here count from the slab as it was prepared, unless they say otherwise.", "definitions": "Energies are electronic ones, in eV, with no zero-point term. A binding energy, a top and a reaction energy count from the surface and the molecule apart, and are negative where they lie lower. A reaction's top is its highest saddle, or what stands in for one, and its products may lie higher still. Its barrier is that top above the whole molecule's bound state, as it's given. No barrier was searched between that state and the gas or a path's start, so the desorption barrier is taken as the binding's size. A reaction's values are those of the site where its path was followed, and its product may lie lower at another. A table of the fastest reaction's rates takes each method's own fastest at each temperature. A star marks what is bound to the surface, and ·H a molecule or ligand that has taken up a hydrogen.", "rates": {"about": "Rates are by transition-state theory, from each named method's energies on r²SCAN+rVV10's structures, with a value for each temperature. The spread is the range of the methods' logarithms. rev-vdW-DF2 and optB88-vdW are close kin, so their agreement shows little. Gases are ideal, with their translation, rigid rotation, symmetry number and spin. Calculated vibrations are r²SCAN+rVV10's harmonic ones, of the whole molecule and of the surface's light atoms that it engages. A small imaginary one counts as real, and any under 50 cm⁻¹ is raised to that. Estimated vibrations come from a rule of ours, which turns a gas's rigid motions into soft vibrations and is fitted to calculated ones, so their prefactors are only typical ones. On 919 calculated states, most of them outside that fit, it misses the free energy's thermal part by 12% on average (about 13-fold in a rate at 280 °C), and by far more with bulky ligands, so it's shifted to match a like calculated state where there is one. Every site is taken to cover 0.2 nm², to match the calculated one, to ignore its neighbours and to trap each molecule that strikes it while it's empty. Desorption follows from that by detailed balance. “At once” marks a constant over kT/h, about 10¹³ s⁻¹, where this theory fails and no spread is given. A reaction's rate is how fast an unreacted site is converted for good, if that were its only reaction. A product can fall back until its by-product leaves, or until a further step uses it up, which is assumed to take a second. Only the time that a site spends unreacted is counted, so a rate can exceed that step's. An H atom that splits off an arriving molecule on a metal is assumed not to return. The rate includes the wait for a molecule, so it can't exceed the collisions, and methods that all reach that limit may still differ on the barrier. Tunnelling, other conformers and a weakly bound molecule's free gliding are left out, so the spread isn't the whole error. These are single steps on an ideal face, and not rates of growth.", "celsius": [150, 250, 350], "pressures_Pa": {"precursor": 10}}, "surfaces": {"Pt(111)": {"is": "bare Pt(111)", "work_function_eV": {"r²SCAN+rVV10": 5.82}}, "SiO₂": {"is": "amorphous SiO₂ with 4.1 OH per nm²", "note": "This is one patch of 1.5 nm² of one glass, whose sites differ from each other and from other patches'. It has strained small rings, and hollows about 5 Å deep.", "slab's_band_edges_from_the_vacuum_eV": {"r²SCAN+rVV10": {"highest_filled": -8.15, "lowest_empty": -1.93}, "HSE06-D3(BJ)": {"highest_filled": -9.09, "lowest_empty": -1.75}}}}, "precursor_on_the_clean_surfaces": {"Pt(111)": {"cell": "1.07 nm², 64 atoms before the gas, 3×3 k-points and 570 eV", "doubts": ["Some of these results are doubtful; see the notes after them."], "whole_molecule": {"held_by": "3 bonds between its Hf and the face's Pt and 3 bonds between its N and the face's Pt", "shortest_distances_Å": {"its Hf to the face's Pt": 2.94, "its N to the face's Pt": 2.13}, "its_most_stretched_bond": "Hf–N, by 8%", "bader_charge_of_the_bound_molecule_e": 0.62, "binding_energy_eV": {"r²SCAN+rVV10": -3.34, "rev-vdW-DF2": -2.57, "optB88-vdW": -2.7, "spread": "0.77 eV (23%)"}, "vibrations": "calculated", "desorption": {"log10_prefactor_per_second_at_250_C": 23.4, "log10_rate_constant_per_second": {"r²SCAN+rVV10": [-15.3, -7.9, -2.9], "rev-vdW-DF2": [-6.2, -0.5, 3.3], "optB88-vdW": [-7.7, -1.7, 2.3], "spread": [9.1, 7.4, 6.2]}}}, "fastest_reaction_by_r²SCAN+rVV10_at_250_C": {"equation": "HfCp(NMe₂)₃ → C₁₁H₂₂HfN₃* + H*, by C–H scission", "doubts": ["Some of these results are doubtful; see the notes after them."], "sort": "scission of one of its C–H bonds", "lengths_at_its_top_Å": {"C–H, parting": 1.53}, "bader_charge_of_the_gas's_atoms_at_its_end_e": 0.53, "barrier_eV": {"r²SCAN+rVV10": 0.8, "rev-vdW-DF2": 0.84, "optB88-vdW": 0.98, "spread": "0.18 eV (22%)"}, "reaction_energy_eV": {"r²SCAN+rVV10": -3.73, "rev-vdW-DF2": -2.83, "optB88-vdW": -2.86, "spread": "0.90 eV (24%)"}, "vibrations": "calculated and estimated", "log10_prefactor_per_second_at_250_C": 14.1, "notes_on_the_results": {"doubts": ["Its reaction energy is that of a lower form of the product, to which no way was calculated."]}}, "log10_rate_of_the_fastest_reaction_per_site_per_second": {"r²SCAN+rVV10": [4.1, 4.1, 4.0], "rev-vdW-DF2": [4.1, 4.1, 4.0], "optB88-vdW": [3.2, 4.1, 4.0], "spread": [0.9, 0.0, 0.0]}, "other_reactions": [{"equation": "HfCp(NMe₂)₃ → Hf(C₅H₅)(NMe₂)₂* + NMe₂*", "doubts": ["Some of these results are doubtful; see the notes after them."], "r²SCAN+rVV10": {"reaction_energy_eV": -3.31}, "notes_on_the_results": {"doubts": ["At 250 °C its product mostly falls back.", "One of its bonds parts where no saddle was located, so its saddle is that of another stage.", "Its saddle is very loose, or another motion's.", "On its path the molecule comes near its periodic image, so the values include that contact."]}}, {"equation": "HfCp(NMe₂)₃ → Hf(NMe₂)₃* + C₅H₅*", "doubts": ["Some of these results are doubtful; see the notes after them."], "r²SCAN+rVV10": {"reaction_energy_eV": -4.31}, "notes_on_the_results": {"doubts": ["Another proposed path, which might be lower, came to nothing in DFT.", "On its path the molecule comes near its periodic image, so the values include that contact.", "Its reaction energy is that of a lower form of the product, to which no way was calculated."]}}], "notes_on_the_results": {"doubts": ["The program warned of the electronic state or energy of the bound molecule (unconfirmed nonmagnetic state)."]}}, "SiO₂": {"cell": "1.45 nm², 101 atoms before the gas, 1×1 k-points and 540 eV", "doubts": ["Some of these results are doubtful; see the notes after them."], "whole_molecule": {"held_by": "1 hydrogen bond between its N and the face's H", "shortest_distances_Å": {"its N to the face's H": 1.6}, "its_most_stretched_bond": "Hf–N, by 5%", "bader_charge_of_the_bound_molecule_e": 0.15, "binding_energy_eV": {"r²SCAN+rVV10": -1.3, "rev-vdW-DF2": -1.15, "optB88-vdW": -1.51, "HSE06-D3(BJ)": -1.37, "ωB97M-V": -1.32, "spread": "0.36 eV (28%)"}, "vibrations": "calculated", "desorption": {"log10_prefactor_per_second_at_250_C": 20.6, "log10_rate_constant_per_second": {"r²SCAN+rVV10": [6.2, 9.0, 10.9], "rev-vdW-DF2": [8.0, 10.4, 12.0], "optB88-vdW": [3.7, 6.9, 9.1], "HSE06-D3(BJ)": [5.4, 8.3, 10.3], "ωB97M-V": [6.0, 8.8, 10.7], "spread": [4.3, 3.5, 2.9]}}}, "fastest_reaction_by_r²SCAN+rVV10_at_250_C": {"equation": "O–H* + HfCp(NMe₂)₃ → O–Hf(C₅H₅)(NMe₂)₂* + HNMe₂", "sort": "exchange of its NMe₂ with the face's O–H", "lengths_at_its_top_Å": {"O–H, parting": 1.85, "H–N, forming": 1.02, "Hf–O, forming": 2.92}, "barrier_eV": "Its top lies below the bound state that is given.", "reaction_energy_with_the_by_product_in_the_gas_eV": {"r²SCAN+rVV10": -1.74, "rev-vdW-DF2": -1.66, "optB88-vdW": -1.95, "HSE06-D3(BJ)": -1.9, "ωB97M-V": -1.85, "spread": "0.29 eV (17%)"}, "desorption_barrier_of_the_by_product_eV": {"r²SCAN+rVV10": 0.58, "rev-vdW-DF2": 0.46, "optB88-vdW": 0.57, "HSE06-D3(BJ)": 0.44, "ωB97M-V": 0.62, "spread": "0.18 eV (31%)"}, "vibrations": "calculated"}, "log10_rate_of_the_fastest_reaction_per_site_per_second": {"r²SCAN+rVV10": [4.1, 4.1, 4.0], "rev-vdW-DF2": [4.1, 4.1, 4.0], "optB88-vdW": [4.1, 4.1, 4.0], "HSE06-D3(BJ)": [4.1, 4.1, 4.0], "ωB97M-V": [4.1, 4.1, 4.0], "spread": [0.0, 0.0, 0.0]}, "other_reactions": [{"equation": "O–H* + HfCp(NMe₂)₃ → O–Hf(NMe₂)₃* + CpH", "doubts": ["Some of these results are doubtful; see the notes after them."], "r²SCAN+rVV10": {"reaction_energy_with_the_by_product_in_the_gas_eV": -0.67}, "notes_on_the_results": {"doubts": ["Another proposed path, which might be lower, came to nothing in DFT."]}}], "notes_on_the_results": {"doubts": ["One of its paths starts from a minimum at about -1.8 eV in r²SCAN+rVV10, which lies below the bound molecule but wasn't counted as whole. A molecule that settles there is held more firmly, and may face higher barriers, than is given."]}}}, "comparison": {"about": "These are calculated steps on ideal slabs, and no forecast of whether or where a film grows, even where the methods agree. A rule that we built on such steps called 22 of 50 published cases of selective deposition rightly (44%), where always saying “no selectivity” gets 25. What follows comes from the same states as the rates above. The precursor's uptake is how often an empty site gains it for at least a second. Where the bound molecule stays that long, every collision is assumed to count, less any that a calculated saddle before that state turns back. Otherwise it's the collisions times the chance of its likeliest reaction that leaves its central atom there. It has a range where a product can fall back or carry that atom off, or where the whole molecule, if it ignored its neighbours, would fill most sites but leaves within a second, as the further step that uses that state up takes a second or no time. Where r²SCAN+rVV10 has a by-product leave within that second, its calculated exit is the further step, and gives no range.", "log10_of_the_precursor's_uptake_on_Pt(111)_over_that_on_SiO₂": {"r²SCAN+rVV10": [0.0, 0.0, 0.0], "rev-vdW-DF2": [0.0, 0.0, 0.0], "optB88-vdW": [0.0, 0.0, 0.0], "spread": [0.0, 0.0, 0.0]}, "at_250_C": "By r²SCAN+rVV10, on Pt(111) the precursor binds by 3.3 eV and stays, and is assumed to be taken up at every collision, which is an upper limit, as any barrier on its way in is left out. On SiO₂ the precursor is taken up by reacting (O–H* + HfCp(NMe₂)₃ → O–Hf(C₅H₅)(NMe₂)₂* + HNMe₂), at about 10^4 s⁻¹. Its calculated uptake is within tenfold on the two by all 3 methods. It's over 1 s⁻¹ on both by all 3 methods."}, "run_times": {"about": "Measured hours of all the calculations that this pair draws on, most of which other records share. A card is a GPU.", "programs": ["dft", "dft", "PET-MAD-S 1.6.0", "dft-python", "simple-dftd3 1.7"], "r²SCAN+rVV10": {"core_hours": 1792.99, "card_hours": 0.39}, "rev-vdW-DF2": {"core_hours": 77.82}, "optB88-vdW": {"core_hours": 68.35}, "HSE06-D3(BJ)": {"core_hours": 2.48, "card_hours": 0.08}, "ωB97M-V": {"core_hours": 16.42, "card_hours": 0.17}, "searches, and other runs": {"core_hours": 225.52, "card_hours": 0.08}}}